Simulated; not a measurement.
{"formula": "RbGaSnF6", "space_group": "P3", "property": "refractive index and optical absorption", "method": {"name": "r²SCAN by independent particles, moved to HSE06's gap, without excitons, local fields, phonons or spin–orbit coupling", "program": "dft", "known_error": "In our tests on 54 crystals with direct gaps over 1.2 eV, it missed the refractive index measured below the gap by 3% on average, while Abbe numbers were about a quarter too high, and absorption near the edge was often only half the measured."}, "notes": ["The onsets rest on HSE06's gap, which is too narrow in such halides, and leave out excitons, which lower a real edge and so take back part of that error. In our tests on five, that gap lay from 1.5 eV under the measured edge of absorption to 0.3 above it.", "The remaining notes are on the crystal's structure and ground state.", "The gap of a halide in r²SCAN is typically 25 to 35% too narrow, by our tests."], "values": {"refractive_index_at_long_wavelengths": 1.58, "electronic_permittivity": 2.5, "refractive_index_at_589_nm": 1.6, "refractive_index_at_589_nm_by_polarisation": {"across c": 1.62, "along c": 1.57}, "birefringence_at_long_wavelengths": 0.048, "birefringence_at_589_nm": 0.054, "abbe_number": 38, "onset_of_direct_absorption_at_1_per_μm_eV": 6.02, "onset_above_band_gap_eV": 0.18, "onset_of_direct_absorption_at_10_per_μm_eV": 6.04, "direct_absorption_at_589_nm_per_μm": 0, "efficiency_of_an_ideal_solar_cell_0.5_μm_thick_by_direct_absorption_percent": 0.0}, "structure": {"cell": {"a": 5.667, "c": 5.285}, "sites": [["Rb", "1a", 0, 0, 0], ["Ga", "1b", "1/3", "2/3", 0.4012], ["Sn", "1c", "2/3", "1/3", 0.483], ["F", "3d", 0.0031, 0.4784, 0.1981], ["F", "3d", 0.1351, 0.7878, 0.5843]], "relaxed_in": "r²SCAN", "starting_structure": "a calculated one from the Alexandria database"}, "ground_state": {"method": "r²SCAN", "program": "dft", "energy_above_hull_meV_per_atom": 33, "magnetic_order": "none"}, "notes_on_the_results": {"notes": ["Every transition is moved up by 0.80 eV, which makes the least direct gap 6.02 eV, as in HSE06. The band gap in HSE06 is 5.84 eV, and without phonons nothing is absorbed between the two.", "The transition across r²SCAN's least direct gap, at M, is allowed: its Kane energy 2|p|²/m is 3.81 eV, as a mean over polarisations (5.7 across c and 0.02 along c).", "Some polarisation reaches 1 per μm at 6.02 eV, and at 6.26 eV all of them do, a spread of 0.24 eV. By axis, it is first reached at 6.02 eV across c and 6.26 eV along c.", "Up to 13 eV, the mean ε₂, smoothed by 0.1 eV, has peaks of 3.6 at 6.3 eV, 3.1 at 6.8 eV and 1.8 at 9.6 eV."]}, "run_times": {"this_property": ["HSE06 single point with band energies (9 atoms, 4×4×4 k-mesh, bands at 1 k-point): 15 s on 16 vCPUs (Intel Xeon).", "r²SCAN single point with independent-particle optics (9 atoms, 150 k-points, 70 bands, k·p interpolation between the k-points): 41 s on 4 vCPUs (Intel Xeon).", "r²SCAN single point with independent-particle optics (9 atoms, 150 k-points, 1 k-point for the optics, 19 empty bands): 19 s on 4 vCPUs (Intel Xeon).", "Together these used 8.0 vCPU-minutes."]}}